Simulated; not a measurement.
{"formula": "GdMnO3", "space_group": "Pnma", "property": "sound speeds, the Debye temperature, and rough estimates of the thermal conductivity", "method": {"name": "Christoffel's equation for sound, starting from the crystal as relaxed in vdW-DF3-opt2", "program": "VASP 6.6.1", "in_general": "The elastic constants, from strained cells in the ground state's own method, give the speeds and the Debye temperature. Cahill's model gives the conductivity of a glass, and Slack's formula a rough one for the crystal, with no scattering calculated and the anharmonicity guessed from Poisson's ratio. In our test on 51 measured crystals, with r²SCAN's elastic constants, Slack's was typically off by a factor of 2.6, either way. The ground state's own program gives the stresses. Our own scripts fit the elastic constants to them, and apply the published formulas.", "caveats": ["The ground state's runs didn't search the filling of the open d or f shell, so a state of lower energy, perhaps with a gap, may have been missed."]}, "structure": {"cell": {"a": 5.648, "b": 7.582, "c": 5.306}, "sites": [["Gd", "4c", 0.0702, 0.25, 0.4829], ["Mn", "4a", 0, 0, 0], ["O", "4c", 0.4714, 0.25, 0.5989], ["O", "8d", 0.1941, 0.5506, 0.7001]], "relaxed_in": "vdW-DF3-opt2", "starting_structure": "a measured one from the Crystallography Open Database"}, "values": {"longitudinal_sound_speed_of_a_polycrystal_in_km/s": null, "shear_sound_speed_of_a_polycrystal_in_km/s": null, "Debye_mean_of_the_sound_speeds_in_km/s": null, "highest_sound_speed_in_any_direction_in_km/s": null, "lowest_sound_speed_in_any_direction_in_km/s": null, "acoustic_impedance_of_a_polycrystal_in_MRayl": null, "Debye_temperature_from_the_elastic_constants_in_K": null, "least_lattice_thermal_conductivity_at_300_K_by_Cahill's_model_in_W/(m_K)": null, "lattice_thermal_conductivity_at_300_K_by_Slack's_formula_in_W/(m_K)": null}, "notes_on_the_results": {"notes": ["Sound, from the elastic constants by VASP's vdW-DF3-opt2: not settled, since a strained cell's calculation failed."]}, "run_times": {"this_calculation": ["The learned potential PET-OMat, finite-difference Hessian to precondition DFT's relaxation (20 atoms): 8 s on 4 vCPUs (AMD EPYC).", "VASP, vdW-DF3-opt2 relaxation in a fixed cell for the elastic constants, unfinished (20 atoms, 880 k-points, spin-polarised): 5.0 h on 32 vCPUs (AMD EPYC).", "Together these used 160 vCPU-hours."]}}